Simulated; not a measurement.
{"formula": "CuAlSe2", "space_group": "P4_2/m", "property": "orbital make-up of the electronic states", "method": {"name": "r²SCAN+rVV10, with Löwdin's projections of the states", "program": "our DFT code", "known_error": "In our tests on 61 crystals, our DFT code and VASP agreed within 0.05 eV on a centre and 1 point on a share nine times in ten, but another choice of orbitals often changes a share by 10 to 60% of itself, and typically moves a centre by 0.1 eV, or by 0.3 for an early metal's d and 0.7 for a metal's p."}, "notes": ["Our DFT code projects the states on free atoms' orbitals, made orthogonal by Löwdin's method, and our own script averages over energy, so counts and shares are approximate.", "A shell's centre is the mean energy of the middle 80% of its filled states, over all its element's atoms, and its marks are the means around their 10% and 90% points. Its count includes its share of the bonds, so a formally empty shell has one too.", "Energies are from the valence-band top, and states are counted down to −12 eV, or −17 for Al 3p and Se 4p. A shell may have gaps between its marks, so its centre is a mean and needn't be a level. Weight in a distant band can pull a mark far out, and the centre too.", "The shares of the highest filled and the lowest empty state are means over any states that are degenerate with them. Those within 0.3 eV can differ, since a flatter band nearby can outweigh that state.", "These states are calculated without spin–orbit coupling, which would split Se 4p.", "The remaining notes are on the crystal's structure and ground state.", "r²SCAN+rVV10 puts Cu's and Ag's filled d levels too high, so such a compound's gap is typically 0.6 to 1.1 eV too narrow, and can close."], "caution": "Some of these results are doubtful; see the notes after them.", "values": {"filled_shells": {"Cu 3d": {"electrons_per_atom": 9.8, "centre_eV": -1.15, "lower_mark_eV": -2.7, "upper_mark_eV": -0.6}, "Al 3p": {"electrons_per_atom": 1.7, "centre_eV": null, "lower_mark_eV": null, "upper_mark_eV": -1.7}, "Se 4p": {"electrons_per_atom": 4.6, "centre_eV": -2.86, "lower_mark_eV": -5.1, "upper_mark_eV": -0.8}}, "shares_within_0.3_eV_of_the_valence_band_top_percent": {"Cu 3d": 55, "Se 4p": 33, "Al 3p": 2, "the rest": 10}, "shares_within_0.3_eV_of_the_conduction_band_bottom_percent": {"Al 3p": 40, "Se 4p": 14, "Cu 3d": 1, "the rest": 45}, "shares_of_the_highest_filled_state_percent": {"Cu 3d": 50, "Se 4p": 38, "Al 3p": 1, "the rest": 11}, "shares_of_the_lowest_empty_state_percent": {"Al 3p": 43, "Se 4p": 14, "Cu 3d": 1, "the rest": 41}}, "structure": {"cell": {"a": 5.724, "c": 6.099}, "sites": [["Cu", "2c", 0, 0.5, 0], ["Al", "2e", 0, 0, 0.25], ["Se", "4j", 0.2593, 0.2017, 0]], "relaxed_in": "r²SCAN+rVV10", "starting_structure": "a calculated one from the Open Quantum Materials Database"}, "ground_state": {"method": "r²SCAN+rVV10", "program": "our DFT code", "energy_above_hull_meV_per_atom": 147, "magnetic_order": "none"}, "notes_on_the_results": {"notes": ["Part of Al 3p lies far down, among the s bands, which pull its lower mark down to −13.2 eV, and can pull its centre too, which comes out at −6.13 eV, so neither is given as a value.", "The rest of the states lies in shells that aren't named, such as most elements' outer s, or in no orbital, as between the atoms. At the conduction-band bottom it is so large that the named shells are a poor description. Most metals' empty p shells aren't projected on, so their neighbours' counts and shares take in part of that weight.", "The remaining notes are on the crystal's structure and ground state.", "The crystal lies 147 meV per atom above another structure of this formula, a measured one (COD 1542202) in space group I-42d."]}, "run_times": {"this_property": ["Our DFT code, r²SCAN+rVV10 single point with density of states (8 atoms, 100 k-points, 900-point k-mesh for the density of states): 14 s on 16 vCPUs (AMD EPYC)."]}}